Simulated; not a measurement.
{"formula": "Sc6AgAl5", "space_group": "Cmmm", "property": "orbital make-up of the electronic states", "method": {"name": "r²SCAN, with Löwdin's projections of the states", "program": "our DFT code", "known_error": "In our tests on 61 crystals, our DFT code and VASP agreed within 0.05 eV on a centre and 1 point on a share nine times in ten, but another choice of orbitals often changes a share by 10 to 60% of itself, and typically moves a centre by 0.1 eV, or by 0.3 for an early metal's d and 0.7 for a metal's p."}, "notes": ["Our DFT code projects the states on free atoms' orbitals, made orthogonal by Löwdin's method, and our own script averages over energy, so counts and shares are approximate.", "A shell's centre is the mean energy of the middle 80% of its filled states, over all its element's atoms, and its marks are the means around their 10% and 90% points. Its count includes its share of the bonds, so a formally empty shell has one too.", "Energies are from the Fermi level, and states are counted down to −12 eV, or −17 for Sc 3d and Al 3p. A shell may have gaps between its marks, so its centre is a mean and needn't be a level. Weight in a distant band can pull a mark far out, and the centre too.", "Densities of states are of both spins, and are converged to about 5%, except beside narrow peaks and in dips. Those at the Fermi level are averaged over about 0.1 eV, so beside a steep edge they take in its tail.", "The rest of the states lies in shells that aren't named, such as most elements' outer s, or in no orbital, as between the atoms. Most metals' empty p shells aren't projected on, so their neighbours' counts and shares take in part of that weight.", "The d shell of Sc is wide enough to take in part of the neighbours' states, so its weight in the filled states and at the Fermi level can be too high."], "structure": {"cell": {"a": 4.779, "b": 14.352, "c": 6.816}, "sites": [["Sc", "4k", 0, 0, 0.2506], ["Sc", "8n", 0, 0.3338, 0.25], ["Ag", "2b", 0.5, 0, 0], ["Al", "2c", 0.5, 0, 0.5], ["Al", "4i", 0, 0.1658, 0], ["Al", "4j", 0, 0.1674, 0.5]], "relaxed_in": "r²SCAN", "starting_structure": "a calculated one from the Alexandria database"}, "values": {"filled_shells": {"Sc 3d": {"electrons_per_atom": 1.9, "centre_eV": -1.77, "lower_mark_eV": -4.8, "upper_mark_eV": -0.2}, "Ag 4d": {"electrons_per_atom": 9.7, "centre_eV": -5.25, "lower_mark_eV": -5.6, "upper_mark_eV": -4.5}, "Al 3p": {"electrons_per_atom": 2.5, "centre_eV": -2.52, "lower_mark_eV": -5.6, "upper_mark_eV": -0.8}}, "states_at_the_fermi_level_per_eV_per_atom": 0.52, "mean_states_per_eV_per_atom_in_ranges_from_the_fermi_level": {"−1.5 to 0 eV": 0.54, "−0.3 to 0 eV": 0.58, "0 to 0.3 eV": 0.55, "0 to 1.5 eV": 1.0}, "shares_at_the_fermi_level_percent": {"Sc 3d": 73, "Al 3p": 16, "Ag 4d": 2, "the rest": 9}, "states_at_the_fermi_level_per_eV_per_atom_of_its_element": {"Sc 3d": 0.76, "Ag 4d": 0.15, "Al 3p": 0.2}}, "ground_state": {"method": "r²SCAN", "program": "our DFT code", "energy_above_hull_meV_per_atom": 9, "magnetic_order": "none"}, "notes_on_the_results": {"notes": ["Within 1.5 eV of the Fermi level the density of states, per eV and atom and averaged over about 0.1 eV, is highest (1.48) at +1.30 eV. Within 1.5 eV of the Fermi level it is lowest (0.46) at −1.15 eV."]}, "run_times": {"this_property": ["Our DFT code, r²SCAN single point with density of states (12 atoms, 320 k-points, 2,250-point k-mesh for the density of states): 35 s on 16 vCPUs (AMD EPYC)."]}}